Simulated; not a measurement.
{"formula": "Ca5In4Al", "space_group": "P4/mmm", "property": "orbital make-up of the electronic states", "method": {"name": "r²SCAN, with Löwdin's projections of the states", "program": "our DFT code", "known_error": "In our tests on 61 crystals, our DFT code and VASP agreed within 0.05 eV on a centre and 1 point on a share nine times in ten, but another choice of orbitals often changes a share by 10 to 60% of itself, and typically moves a centre by 0.1 eV, or by 0.3 for an early metal's d and 0.7 for a metal's p."}, "notes": ["Our DFT code projects the states on free atoms' orbitals, made orthogonal by Löwdin's method, and our own script averages over energy, so counts and shares are approximate.", "A shell's centre is the mean energy of the middle 80% of its filled states, over all its element's atoms, and its marks are the means around their 10% and 90% points. Its count includes its share of the bonds, so a formally empty shell has one too.", "Energies are from the Fermi level, and states are counted down to −17 eV. A shell may have gaps between its marks, so its centre is a mean and needn't be a level. Weight in a distant band can pull a mark far out, and the centre too.", "Densities of states are of both spins, and are converged to about 5%, except beside narrow peaks and in dips. Those at the Fermi level are averaged over about 0.1 eV, so beside a steep edge they take in its tail.", "The rest of the states lies in shells that aren't named, such as most elements' outer s, or in no orbital, as between the atoms. Most metals' empty p shells aren't projected on, so their neighbours' counts and shares take in part of that weight.", "The empty d shell of Ca is projected on for the shares, and not for the counts.", "The d shell of Ca is wide enough to take in part of the neighbours' states, so its weight at the Fermi level can be too high.", "These states are calculated without spin–orbit coupling, which would split In 5p."], "values": {"filled_shells": {"In 5s": {"electrons_per_atom": 1.6, "centre_eV": -5.3, "lower_mark_eV": -6.7, "upper_mark_eV": -2.5}, "In 5p": {"electrons_per_atom": 2.7, "centre_eV": -1.59, "lower_mark_eV": -4.4, "upper_mark_eV": -0.4}, "Al 3p": {"electrons_per_atom": 2.7, "centre_eV": -1.49, "lower_mark_eV": -3.9, "upper_mark_eV": -0.4}}, "states_at_the_fermi_level_per_eV_per_atom": 0.43, "mean_states_per_eV_per_atom_in_ranges_from_the_fermi_level": {"−1.5 to 0 eV": 0.6, "−0.3 to 0 eV": 0.45, "0 to 0.3 eV": 0.42, "0 to 1.5 eV": 0.47}, "shares_at_the_fermi_level_percent": {"In 5p": 43, "Ca 3d": 37, "Al 3p": 11, "In 5s": 4, "the rest": 5}, "states_at_the_fermi_level_per_eV_per_atom_of_its_element": {"Ca 3d": 0.32, "In 5s": 0.044, "In 5p": 0.47, "Al 3p": 0.47}}, "structure": {"cell": {"a": 3.807, "c": 19.157}, "sites": [["Ca", "1a", 0, 0, 0], ["Ca", "2g", 0, 0, 0.2032], ["Ca", "2g", 0, 0, 0.4051], ["In", "2h", 0.5, 0.5, 0.101], ["In", "2h", 0.5, 0.5, 0.3055], ["Al", "1d", 0.5, 0.5, 0.5]], "relaxed_in": "r²SCAN", "starting_structure": "a calculated one from the Alexandria database"}, "ground_state": {"method": "r²SCAN", "program": "our DFT code", "energy_above_hull_meV_per_atom": 32, "magnetic_order": "none"}, "notes_on_the_results": {"notes": ["Within 1.5 eV of the Fermi level the density of states, per eV and atom and averaged over about 0.1 eV, is highest (0.97) at −1.45 eV. It stays above half of that from −1.78 to −0.48 eV, which reaches beyond those 1.5 eV. Within 1.5 eV of the Fermi level it is lowest (0.39) at +0.45 eV."]}, "run_times": {"this_property": ["Our DFT code, r²SCAN single point with density of states, 2 runs (10 atoms, 243 k-points, 1,156-point k-mesh for the density of states): 17 to 18 s each on 16 vCPUs (AMD EPYC).", "Of these, the runs added for the analysis of the shells (methods run: r²SCAN) used 4.5 vCPU-minutes.", "Of these, the runs added for the analysis of the Fermi level (methods run: r²SCAN) used 4.8 vCPU-minutes.", "A calculation may also rest on runs that weren't added for it."]}}